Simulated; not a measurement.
{"formula": "Ac3GaSi3", "space_group": "Imm2", "property": "relaxed structure and formation energy", "method": {"name": "r²SCAN", "program": "our DFT code", "known_error": "On alloys and other crystals with few anions or none in our tests, it missed measured formation enthalpies by 0.05 eV per atom and volumes by 1.5% on average."}, "notes": ["A learned potential took the relaxation's first steps, and DFT finished it. No distortion of lower symmetry was looked for, except any that an order of spins or orbitals brings, so the crystal may be unstable against one.", "The values with spin–orbit coupling rest on a further run, with no atom moved and the spins started along c. All the others leave it out. In our tests on six compounds, our DFT code and VASP differed by 0.01 eV per atom on average in the coupling's effect on the formation energy.", "The hull is built from a list of measured and predicted phases of these elements, in the same method. Most of those were relaxed by a learned potential and then loosely by DFT, which in a few left the potential's cell as it was.", "The states at the Fermi level are averaged over about 0.1 eV.", "A label such as Ac1 counts that element's sites, in the structure's order.", "The formation energy is relative to fcc Ac, α-Ga and diamond Si.", "Our list of phases has no other structure of this formula, so none was compared.", "Actinium has no stable isotope, so this crystal is radioactive.", "r²SCAN can give a metal moments that are too large, or that the real one lacks, and can choose the wrong order."], "caution": "Some of these results are doubtful; see the notes after them.", "structure": {"cell": {"a": 4.174, "b": 4.739, "c": 19.161}, "sites": [["Ac", "2a", 0, 0, 0], ["Ac", "2a", 0, 0, 0.3683], ["Ac", "2b", 0, 0.5, 0.6816], ["Ga", "2b", 0, 0.5, 0.2473], ["Si", "2a", 0, 0, 0.5491], ["Si", "2a", 0, 0, 0.8194], ["Si", "2b", 0, 0.5, 0.118]], "relaxed_in": "r²SCAN", "before_relaxation": {"source": "a calculated one from the Alexandria database", "space_group": "Imm2", "cell": {"a": 4.156, "b": 4.741, "c": 19.106}, "sites": [["Ac", "2a", 0, 0, 0], ["Ac", "2a", 0, 0, 0.3679], ["Ac", "2b", 0, 0.5, 0.6801], ["Ga", "2b", 0, 0.5, 0.247], ["Si", "2a", 0, 0, 0.546], ["Si", "2a", 0, 0, 0.821], ["Si", "2b", 0, 0.5, 0.1168]]}}, "values": {"formation_energy_eV_per_atom": -0.674, "energy_above_hull_meV_per_atom": 6, "cohesive_energy_eV_per_atom": 4.59, "band_gap_eV": 0.0, "states_at_fermi_level_per_eV_per_atom": 0.44, "unenhanced_sommerfeld_coefficient_mJ_per_K2_per_mol_of_atoms": 1.03, "density_g_per_cm3": 7.32, "volume_Å3_per_atom": 27.08, "magnetic_order": "ferromagnetic", "kind_of_order_is_decided_in_this_method": false, "net_moment_μB_per_formula_unit": 1.02, "formation_energy_with_spin_orbit_eV_per_atom": -0.684, "band_gap_with_spin_orbit_eV": 0.0, "dimensions_of_bonding": 3, "is_polar": true, "nearest_neighbours_Å": {"Si–Si": 2.47, "Ga–Si": 2.48, "Ac–Si": 3.27}, "neighbours": {"Ac1": "7 Si (2 at 3.27, 4 at 3.29 and 1 at 3.46 Å) and 8 Ac (4 at 4.04, 2 at 4.06 and 2 at 4.17 Å)", "Ac2": "5 Si (4 at 3.29 and 1 at 3.46 Å), 2 Ga at 3.32 Å and 8 Ac (4 at 4.04, 2 at 4.14 and 2 at 4.17 Å)", "Ac3": "8 Si (4 at 3.39, 2 at 3.47 and 2 at 3.55 Å), 4 Ga at 3.40 Å and 6 Ac (2 at 4.06, 2 at 4.14 and 2 at 4.17 Å)", "Ga": "3 Si (1 at 2.48 and 2 at 2.50 Å) and 6 Ac (2 at 3.32 and 4 at 3.40 Å)", "Si1": "2 Si at 2.47 Å (115° apart) and 7 Ac (4 at 3.29, 1 at 3.46 and 2 at 3.47 Å)", "Si2": "2 Ga at 2.50 Å (113° apart) and 7 Ac (4 at 3.29, 1 at 3.46 and 2 at 3.55 Å)", "Si3": "2 Si at 2.47 Å, 1 Ga at 2.48 Å and 6 Ac (2 at 3.27 and 4 at 3.39 Å)"}, "lowest_mixture_of_other_formulas": [{"formula": "AcSi", "space_group": "Cmcm", "share_of_atoms": 0.571, "formation_energy_eV_per_atom": -0.656, "structure_is_by_analogy": true}, {"formula": "AcGaSi", "space_group": "I4_1md", "share_of_atoms": 0.429, "formation_energy_eV_per_atom": -0.711, "structure_is_by_analogy": true}], "energy_above_that_mixture_meV_per_atom": 6}, "notes_on_the_results": {"notes": ["The magnetic order is undecided, since a rougher run with opposed spins, which are slight within the atomic spheres, ended near or below parallel spins and wasn't followed up.", "Its states at the Fermi level have no value with spin–orbit coupling, since the ground state and the further runs with it and without it don't all have the same net moment, which may or may not be the coupling's doing."]}, "run_times": {"relaxation_and_ground_state": ["The learned potential PET-MAD, first guess at the structure, which DFT may not use (7 atoms): 11 s on 4 vCPUs (AMD EPYC).", "Our DFT code, r²SCAN single point, 11 runs: from 17 s (7 atoms, 160 k-points, light settings) to 3.0 min (7 atoms, 240 k-points, spin-polarised, light settings) on 4 vCPUs (Intel Xeon), summing to 13 min.", "Our DFT code, r²SCAN single point, 5 runs (spin-polarised): from 22 s (14 atoms, 100 k-points, light settings) to 1.7 min (14 atoms, 120 k-points, light settings) on 16 vCPUs, summing to 4.3 min.", "Our DFT code, r²SCAN relaxation, 5 runs (7 atoms): from 43 s (200 k-points, 5 steps) to 5.5 min (512 k-points, spin-polarised, 4 steps) on 16 vCPUs, summing to 12 min.", "Our DFT code, r²SCAN single point with band energies, 2 runs (7 atoms, 512 k-points, bands at 239 k-points, spin-polarised): 2.7 min each on 16 vCPUs (Intel Xeon).", "Our DFT code, r²SCAN single point with density of states, 2 runs (7 atoms, 144 k-points, 1,152-point k-mesh for the density of states, spin-polarised): 43 to 53 s each on 16 vCPUs (Intel Xeon).", "Our DFT code, r²SCAN+SOC single point with density of states (7 atoms, 144 k-points, 1,152-point k-mesh for the density of states): 3.0 min on 16 vCPUs (Intel Xeon).", "Together these used 8.0 vCPU-hours."]}}